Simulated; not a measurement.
{"material": "amorphous SiO₂/largely crystalline HfO₂ with an oxide layer of Te", "family": "dipole layers between amorphous silica and largely crystalline hafnia", "design": {"dopant": "Te", "codopant": null, "share": 50}, "added_cations_1e14_per_cm2": {"Te": 7.26}, "method": "Learned potentials made this structure. NEP89 quenched the two films, and PET-MAD relaxed them, and then, with every mass set to 25 u, melted the middle of the stack at 5000 K, held it at 3200 K for 4.5 ps, cooled it to 1400 K in 9 ps and then to 100 K, and relaxed it. r²SCAN at 500 eV (PAW, Γ point, dipole correction) then relaxed it for up to 12 steps, towards 0.12 eV/Å. Atoms tagged 0 stayed where the potentials put them, and those tagged 2 moved as one body. The undoped stacks' and crystalline oxides' values were calculated beforehand in the DFT code, with the same PAW files. A threshold shift is the vacuum step of a blank, which is the same stack with a layer of HfO₂, less this stack's.", "check_against_measurements": "This method missed its check: for six elements, differences between mean shifts were 0.32 V off, where 0.25 was allowed and predicting no change gives 0.44. That supports a large change's direction, and not its size. The other quantities are unchecked. No measured shift was compared for Te.", "limits": "There is no silicon channel, gate metal or fixed charge, and the layer was put at the interface by hand. The potentials have no explicit long-range electrostatics. PET-MAD's energies favour large dipoles more than r²SCAN's do, so it probably exaggerates differences between layers. The slab's free faces can set its gap. The melt's height is fixed by an assumed volume for each oxide, which the added thickness mostly repeats.", "note": "This is one small glass. Its step scatters from glass to glass by 0.6 to 1.2 V, depending on the layer, so only the mean of many is a prediction. A state's shares are as the DFT code divides it among the atoms, and another division would give other shares.", "zero_of_the_shifts": "The blank only adds HfO₂ to HfO₂, which should shift nothing, yet its vacuum step lies 0.26 ± 0.05 V from that of the stack with no layer, for an unknown cause. So the zero of these shifts is unsure by about that much, and those from the blank were mostly more negative than the measured ones.", "threshold_shift_of_all_cells_V": {"mean": -0.907, "standard_error": 0.072, "cells": 128, "mean_from_the_stack_with_no_layer": -0.642}, "r2SCAN": {"vacuum_step_hafnia_less_silica_eV": 0.143, "slab_gap_eV": 1.922, "highest_filled_state_shares": {"O": 0.96, "Si": 0.0, "Hf": 0.04, "Te": 0.0}, "lowest_empty_state_shares": {"O": 0.43, "Si": 0.03, "Hf": 0.0, "Te": 0.54}, "threshold_shift_V": -1.17, "largest_force_left_eV_per_angstrom": 0.087, "dopants": {"Te": {"effective_coordination_number": 3.03, "oxygen_bond_angstrom": 1.891, "share_of_its_oxygens_on_Si": 0.17, "share_of_its_oxygens_on_Hf": 0.74}}, "Si_O_Si_bridges": 44, "oxygens_on_one_Si": 8, "O_O_bonds": 0}, "structure_from_the_learned_potentials": {"cell_angstrom": [10.5, 10.5, 30.0], "elements": "O Si O Si O O O O O O Si O Si O O O O Si O Si O O O Si O O Si O O O O Si Si Si O O Si O Si O O O O O O O Si Si Si O Si O Si Si O Si O O O O Si O Si Si O O O O O O Si O O Hf O O O O O O O Hf O O Hf O O Hf Hf Hf Hf O O O O O Hf O O O O O Hf O Hf Hf Hf O Hf O Hf Hf O O O Hf O Hf Hf O O O O Hf O O O O O O Hf O O Hf O O Hf O O Hf Hf O O O O Te Te Te O O O O O O O O O Te Te O O O O Te O Te O Te", "tags": "100011000101101101011011100110011111000111001110001001111000010000000100112112122211122211122211212112212121122112112112212212222112221121122211111111111111111111111111", "positions_angstrom": [[1.498, 3.909, 9.553], [8.499, 0.38, 6.426], [6.005, 5.307, 8.019], [9.253, 5.872, 6.961], [8.516, 0.35, 15.916], [6.63, 3.61, 10.184], [2.183, 1.842, 8.207], [8.112, 10.235, 7.869], [0.698, 2.908, 6.287], [6.408, 8.85, 9.112], [9.8, 2.844, 7.134], [7.883, 7.384, 10.684], [1.054, 2.351, 9.227], [5.594, 0.103, 7.4], [9.618, 2.865, 11.408], [6.448, 1.734, 12.139], [1.512, 9.627, 7.876], [6.493, 8.205, 10.568], [10.091, 1.973, 8.47], [9.174, 6.836, 9.867], [4.21, 4.133, 9.499], [7.318, 10.379, 5.414], [6.262, 0.808, 9.834], [2.866, 4.353, 10.366], [6.547, 9.448, 11.653], [7.854, 5.862, 6.129], [1.434, 7.113, 6.112], [2.763, 10.245, 13.917], [2.98, 8.292, 9.79], [1.994, 0.681, 5.847], [9.397, 4.352, 7.5], [3.132, 9.758, 12.467], [10.493, 1.554, 11.746], [9.229, 4.374, 11.863], [6.458, 9.459, 14.726], [5.258, 7.177, 10.761], [5.011, 2.874, 6.211], [5.503, 6.865, 5.911], [4.252, 7.87, 5.919], [10.373, 7.975, 10.248], [3.479, 8.152, 12.326], [1.11, 1.521, 10.592], [9.069, 6.907, 8.225], [4.816, 9.271, 5.203], [9.464, 5.401, 10.584], [2.856, 5.933, 10.809], [3.657, 3.698, 13.119], [2.5, 8.381, 8.267], [2.096, 2.129, 6.603], [8.59, 2.023, 6.404], [3.646, 7.329, 10.92], [5.71, 4.23, 5.63], [5.738, 3.947, 8.895], [6.451, 3.356, 11.81], [5.178, 3.975, 12.545], [5.856, 0.423, 11.375], [10.072, 4.884, 13.156], [1.685, 7.072, 7.732], [0.053, 6.23, 5.993], [9.991, 10.393, 6.12], [1.025, 9.971, 6.346], [2.825, 3.468, 11.715], [6.66, 10.376, 8.582], [6.28, 5.552, 6.418], [3.852, 8.416, 7.386], [5.303, 1.534, 5.329], [3.381, 3.003, 6.177], [5.571, 2.79, 7.756], [1.128, 8.597, 5.517], [9.616, 0.102, 11.477], [5.718, 0.02, 5.777], [2.946, 6.941, 5.426], [1.186, 5.085, 21.099], [8.629, 7.72, 18.325], [6.371, 9.245, 22.977], [3.083, 4.97, 13.886], [5.54, 8.046, 16.985], [6.368, 3.998, 22.978], [4.634, 2.451, 18.33], [8.121, 3.672, 24.789], [8.121, 8.923, 24.79], [4.619, 5.112, 23.272], [4.67, 5.794, 18.769], [1.259, 9.797, 21.161], [5.55, 5.884, 16.944], [9.87, 9.246, 22.974], [1.127, 1.23, 24.737], [8.119, 10.361, 23.264], [9.894, 0.731, 17.421], [3.089, 8.837, 20.822], [9.855, 5.855, 20.612], [9.873, 1.271, 22.783], [4.621, 1.23, 24.736], [2.867, 3.999, 22.979], [2.184, 3.207, 19.468], [8.852, 9.826, 18.558], [4.621, 10.36, 23.265], [8.155, 10.163, 21.205], [1.118, 3.67, 24.797], [4.222, 4.195, 16.332], [4.925, 7.85, 20.83], [6.37, 6.522, 22.787], [2.869, 7.776, 24.368], [7.956, 5.488, 21.076], [2.869, 2.523, 24.364], [2.862, 5.155, 19.671], [9.87, 2.525, 24.365], [0.113, 1.123, 19.416], [2.288, 5.078, 15.757], [1.116, 8.923, 24.791], [1.12, 5.11, 23.271], [9.919, 9.765, 20.34], [8.596, 7.995, 16.27], [2.872, 1.276, 22.777], [7.04, 8.023, 19.584], [1.811, 1.519, 14.73], [4.616, 3.67, 24.792], [6.313, 9.538, 20.619], [8.489, 4.22, 18.048], [9.873, 3.995, 22.978], [8.113, 1.233, 24.734], [2.24, 7.168, 19.804], [1.126, 6.482, 24.741], [1.119, 10.362, 23.263], [9.592, 7.817, 20.278], [2.874, 6.526, 22.784], [2.868, 9.25, 22.982], [9.87, 6.522, 22.787], [8.122, 6.482, 24.742], [0.481, 1.493, 13.251], [6.051, 6.21, 20.319], [6.368, 1.272, 22.778], [4.621, 8.919, 24.79], [6.371, 7.774, 24.369], [1.539, 3.27, 15.605], [7.212, 6.032, 18.155], [9.87, 7.778, 24.366], [4.547, 5.04, 21.087], [3.721, 6.631, 16.007], [6.368, 2.524, 24.362], [8.122, 5.112, 23.269], [4.62, 6.479, 24.746], [7.001, 3.498, 19.454], [9.645, 5.946, 18.578], [9.048, 4.79, 16.06], [5.67, 2.324, 20.012], [0.686, 2.675, 20.475], [8.295, 9.313, 14.927], [2.092, 5.514, 17.833], [4.491, 10.3, 21.163], [0.967, 0.564, 16.248], [9.787, 3.78, 19.784], [6.146, 6.531, 14.971], [9.145, 2.49, 17.447], [6.383, 0.693, 19.428], [3.591, 2.354, 14.023], [4.266, 0.149, 11.674], [4.947, 8.007, 15.18], [0.036, 8.98, 11.865], [1.691, 9.758, 11.548], [6.654, 3.913, 16.809], [7.703, 4.218, 12.378], [0.719, 6.345, 15.225], [9.462, 5.969, 14.722], [3.014, 9.411, 18.894], [2.115, 7.963, 17.975], [0.378, 8.64, 18.204], [5.27, 2.664, 16.534]]}, "structure_after_r2SCAN": {"cell_angstrom": [10.5, 10.5, 30.0], "elements": "O Si O Si O O O O O O Si O Si O O O O Si O Si O O O Si O O Si O O O O Si Si Si O O Si O Si O O O O O O O Si Si Si O Si O Si Si O Si O O O O Si O Si Si O O O O O O Si O O Hf O O O O O O O Hf O O Hf O O Hf Hf Hf Hf O O O O O Hf O O O O O Hf O Hf Hf Hf O Hf O Hf Hf O O O Hf O Hf Hf O O O O Hf O O O O O O Hf O O Hf O O Hf O O Hf Hf O O O O Te Te Te O O O O O O O O O Te Te O O O O Te O Te O Te", "tags": "100011000101101101011011100110011111000111001110001001111000010000000100112112122211122211122211212112212121122112112112212212222112221121122211111111111111111111111111", "positions_angstrom": [[1.507, 3.91, 9.544], [8.499, 0.38, 6.426], [6.005, 5.307, 8.019], [9.253, 5.872, 6.961], [8.808, 0.52, 15.756], [6.686, 3.602, 10.135], [2.183, 1.842, 8.207], [8.112, 10.235, 7.869], [0.698, 2.908, 6.287], [6.397, 8.851, 9.102], [9.8, 2.844, 7.134], [7.875, 7.381, 10.664], [1.056, 2.353, 9.231], [5.594, 0.103, 7.4], [9.679, 2.884, 11.357], [6.487, 1.745, 12.119], [1.512, 9.627, 7.876], [6.49, 8.208, 10.562], [10.091, 1.973, 8.47], [9.182, 6.863, 9.866], [4.219, 4.133, 9.492], [7.318, 10.379, 5.414], [6.284, 0.817, 9.822], [2.874, 4.359, 10.36], [6.561, 9.455, 11.636], [7.854, 5.862, 6.129], [1.434, 7.113, 6.112], [2.793, 10.315, 13.86], [2.986, 8.291, 9.78], [1.994, 0.681, 5.847], [9.397, 4.352, 7.5], [3.148, 9.79, 12.424], [10.522, 1.562, 11.738], [9.293, 4.388, 11.83], [6.681, 9.661, 14.637], [5.255, 7.185, 10.758], [5.011, 2.874, 6.211], [5.503, 6.865, 5.911], [4.252, 7.87, 5.919], [10.347, 8.023, 10.241], [3.465, 8.175, 12.309], [1.135, 1.502, 10.575], [9.069, 6.907, 8.225], [4.816, 9.271, 5.203], [9.486, 5.424, 10.554], [2.856, 5.938, 10.788], [3.752, 3.758, 13.059], [2.5, 8.381, 8.267], [2.096, 2.129, 6.603], [8.59, 2.023, 6.404], [3.645, 7.332, 10.922], [5.71, 4.23, 5.63], [5.738, 3.947, 8.895], [6.522, 3.361, 11.764], [5.242, 4.028, 12.423], [5.88, 0.434, 11.365], [10.163, 4.908, 13.092], [1.685, 7.072, 7.732], [0.053, 6.23, 5.993], [9.991, 10.393, 6.12], [1.025, 9.971, 6.346], [2.857, 3.465, 11.699], [6.66, 10.376, 8.582], [6.28, 5.552, 6.418], [3.852, 8.416, 7.386], [5.303, 1.534, 5.329], [3.381, 3.003, 6.177], [5.571, 2.79, 7.756], [1.128, 8.597, 5.517], [9.645, 0.116, 11.482], [5.718, 0.02, 5.777], [2.946, 6.941, 5.426], [1.409, 5.323, 20.926], [8.852, 7.9, 18.175], [6.574, 9.494, 22.811], [3.223, 5.076, 13.762], [5.735, 8.199, 16.823], [6.571, 4.247, 22.812], [4.837, 2.713, 18.272], [8.324, 3.921, 24.623], [8.324, 9.172, 24.624], [4.822, 5.362, 23.106], [4.898, 5.991, 18.602], [1.462, 10.014, 21.009], [5.765, 6.01, 16.794], [10.072, 9.495, 22.808], [1.33, 1.479, 24.571], [8.322, 10.61, 23.098], [10.112, 0.908, 17.328], [3.29, 9.062, 20.679], [10.064, 6.06, 20.47], [10.076, 1.521, 22.617], [4.824, 1.479, 24.57], [3.07, 4.248, 22.813], [2.373, 3.405, 19.321], [9.075, 10.008, 18.431], [4.824, 10.609, 23.099], [8.337, 10.376, 21.044], [1.321, 3.919, 24.631], [4.426, 4.315, 16.189], [5.128, 8.071, 20.654], [6.573, 6.771, 22.621], [3.072, 8.025, 24.202], [8.158, 5.706, 20.908], [3.072, 2.772, 24.198], [3.075, 5.352, 19.522], [10.073, 2.775, 24.199], [0.334, 1.315, 19.304], [2.46, 5.213, 15.652], [1.318, 9.172, 24.625], [1.323, 5.36, 23.105], [10.112, 9.955, 20.238], [8.828, 8.178, 16.116], [3.075, 1.525, 22.61], [7.272, 8.2, 19.44], [1.932, 1.648, 14.654], [4.818, 3.919, 24.626], [6.514, 9.728, 20.457], [8.694, 4.38, 17.945], [10.076, 4.244, 22.812], [8.316, 1.482, 24.568], [2.491, 7.391, 19.62], [1.329, 6.732, 24.574], [1.322, 10.611, 23.097], [9.822, 8.014, 20.111], [3.077, 6.775, 22.618], [3.071, 9.5, 22.816], [10.072, 6.771, 22.621], [8.325, 6.731, 24.576], [0.522, 1.523, 13.235], [6.264, 6.422, 20.165], [6.571, 1.522, 22.612], [4.824, 9.169, 24.624], [6.574, 8.023, 24.203], [1.669, 3.426, 15.472], [7.425, 6.2, 17.97], [10.073, 8.027, 24.2], [4.752, 5.257, 20.918], [3.948, 6.767, 15.79], [6.571, 2.774, 24.196], [8.325, 5.361, 23.103], [4.823, 6.728, 24.58], [7.221, 3.661, 19.344], [9.844, 6.117, 18.435], [9.235, 4.937, 15.93], [5.893, 2.506, 19.925], [0.903, 2.863, 20.344], [8.504, 9.494, 14.791], [2.335, 5.671, 17.678], [4.699, 10.524, 20.989], [1.23, 0.713, 16.221], [10.001, 3.96, 19.675], [6.393, 6.706, 14.81], [9.365, 2.664, 17.336], [6.582, 0.902, 19.266], [3.741, 2.428, 13.981], [4.288, 0.163, 11.618], [5.168, 8.141, 15.028], [0.07, 9.004, 11.863], [1.71, 9.773, 11.509], [6.852, 4.034, 16.664], [7.773, 4.203, 12.349], [0.898, 6.465, 15.056], [9.639, 6.095, 14.598], [3.199, 9.671, 18.75], [2.364, 8.222, 17.821], [0.611, 8.803, 18.018], [5.456, 2.799, 16.475]]}, "run_times": ["melt and quench of 2 cells with the learned potential PET-MAD, 64 runs (168 atoms): 2,813 to 6,024 s each on 4 vCPUs (AMD EPYC, Intel Xeon).", "r²SCAN relaxation, 128 runs (168 atoms): 122 to 810 s each on 16 vCPUs (AMD EPYC, Intel Xeon).", "HSE06 single point, 4 runs (168 atoms): 427 to 714 s each on 16 vCPUs (AMD EPYC, Intel Xeon)."]}